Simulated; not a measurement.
{"material": "amorphous SiO₂/largely crystalline HfO₂ with an oxide layer of 75% Y and 25% W", "family": "dipole layers between amorphous silica and largely crystalline hafnia", "design": {"dopant": "Y", "codopant": "W", "share": 25}, "added_cations_1e14_per_cm2": {"W": 1.81, "Y": 5.44}, "method": "Learned potentials made this structure. NEP89 quenched the two films, and PET-MAD relaxed them, and then, with every mass set to 25 u, melted the middle of the stack at 5000 K, held it at 3200 K for 4.5 ps, cooled it to 1400 K in 9 ps and then to 100 K, and relaxed it. r²SCAN at 500 eV (PAW, Γ point, dipole correction) then relaxed it for up to 12 steps, towards 0.12 eV/Å. Atoms tagged 0 stayed where the potentials put them, and those tagged 2 moved as one body. The undoped stacks' and crystalline oxides' values were calculated beforehand in the DFT code, with the same PAW files. A threshold shift is the vacuum step of a blank, which is the same stack with a layer of HfO₂, less this stack's.", "check_against_measurements": "This method missed its check: for six elements, differences between mean shifts were 0.32 V off, where 0.25 was allowed and predicting no change gives 0.44. That supports a large change's direction, and not its size. The other quantities are unchecked. No measured shift was compared for W. Measured with Y alone, in other stacks: −0.14 V for 0.1 nm of its oxide, and −0.22 V for 0.7 nm (Zheng et al., IEEE Transactions on Electron Devices, 2022).", "limits": "There is no silicon channel, gate metal or fixed charge, and the layer was put at the interface by hand. The potentials have no explicit long-range electrostatics. PET-MAD's energies favour large dipoles more than r²SCAN's do, so it probably exaggerates differences between layers. The slab's free faces can set its gap. The melt's height is fixed by an assumed volume for each oxide, which the added thickness mostly repeats.", "note": "This is one small glass. Its step scatters from glass to glass by 0.6 to 1.2 V, depending on the layer, so only the mean of many is a prediction. A state's shares are as the DFT code divides it among the atoms, and another division would give other shares.", "zero_of_the_shifts": "The blank only adds HfO₂ to HfO₂, which should shift nothing, yet its vacuum step lies 0.26 ± 0.05 V from that of the stack with no layer, for an unknown cause. So the zero of these shifts is unsure by about that much, and those from the blank were mostly more negative than the measured ones.", "threshold_shift_of_all_cells_V": {"mean": -0.401, "standard_error": 0.072, "cells": 128, "mean_from_the_stack_with_no_layer": -0.137}, "r2SCAN": {"vacuum_step_hafnia_less_silica_eV": -2.022, "slab_gap_eV": 2.755, "highest_filled_state_shares": {"Si": 0.04, "O": 0.96, "Hf": 0.0, "W": 0.0, "Y": 0.0}, "lowest_empty_state_shares": {"Si": 0.0, "O": 0.4, "Hf": 0.03, "W": 0.53, "Y": 0.03}, "threshold_shift_V": 0.156, "largest_force_left_eV_per_angstrom": 0.104, "dopants": {"W": {"effective_coordination_number": 4.43, "oxygen_bond_angstrom": 1.842, "share_of_its_oxygens_on_Si": 0.36, "share_of_its_oxygens_on_Hf": 0.45}, "Y": {"effective_coordination_number": 5.45, "oxygen_bond_angstrom": 2.289, "share_of_its_oxygens_on_Si": 0.42, "share_of_its_oxygens_on_Hf": 0.52}}, "Si_O_Si_bridges": 42, "oxygens_on_one_Si": 14, "O_O_bonds": 0}, "structure_from_the_learned_potentials": {"cell_angstrom": [10.5, 10.5, 30.0], "elements": "Si O O O O Si O Si O O O O O O O O Si O O O O Si Si O Si Si Si Si O O O O O O O O O Si O O O Si Si O O O Si O Si Si Si Si O O Si O O O O O O O Si Si O O Si Si O Si O O O O O O O Hf O O O O O O Hf Hf Hf Hf Hf Hf Hf O O Hf Hf Hf Hf Hf Hf Hf Hf Hf Hf O O O O O Hf O O O Hf O O Hf O O O O O O O O O O O O O Hf O O Hf O O O O O Hf O O O O O O O W O O O O O O O O Y O Y Y Y W Y O O O O Y", "tags": "00000110011001011111111110001000100000011011111001110100100101001111111022111212111212111222212111111221221221112122111222122212221122221112211211111111111111111111111", "positions_angstrom": [[9.438, 1.567, 7.622], [3.667, 6.087, 7.781], [10.252, 8.343, 6.001], [7.912, 2.169, 7.775], [0.241, 3.894, 8.903], [6.352, 1.286, 13.065], [8.993, 3.052, 15.9], [0.986, 3.529, 7.53], [6.335, 0.138, 7.536], [8.127, 7.82, 11.033], [6.591, 2.36, 11.859], [3.45, 8.221, 9.305], [4.907, 9.695, 5.644], [0.246, 7.523, 11.142], [9.073, 8.654, 8.501], [2.839, 6.724, 12.14], [3.808, 7.32, 15.879], [5.259, 4.198, 10.518], [1.399, 5.487, 10.299], [2.437, 7.628, 14.754], [2.79, 6.599, 16.929], [7.797, 7.296, 12.583], [9.009, 2.303, 14.467], [2.93, 1.326, 16.457], [10.375, 5.094, 9.831], [6.342, 1.71, 7.892], [2.511, 9.424, 8.714], [1.383, 8.343, 6.205], [7.616, 1.539, 14.106], [2.467, 2.821, 7.652], [5.47, 8.047, 7.585], [5.261, 2.635, 7.075], [8.561, 5.91, 13.021], [9.355, 0.16, 6.841], [1.267, 4.969, 6.856], [10.402, 2.577, 6.766], [9.43, 6.233, 9.241], [3.481, 10.419, 6.056], [10.253, 1.352, 9.016], [1.762, 10.297, 9.819], [5.352, 6.872, 9.921], [2.72, 5.62, 6.535], [3.664, 2.423, 13.001], [9.546, 4.42, 11.06], [5.822, 1.75, 9.437], [8.159, 8.2, 13.847], [1.386, 6.451, 11.588], [7.583, 8.795, 6.256], [6.082, 9.27, 6.721], [5.421, 2.645, 10.748], [1.516, 8.934, 15.001], [9.519, 7.952, 9.991], [2.229, 6.995, 5.771], [0.46, 1.012, 11.713], [9.071, 9.065, 6.912], [2.196, 9.582, 5.486], [9.468, 3.462, 13.43], [1.453, 8.596, 7.811], [3.56, 4.339, 5.868], [6.183, 7.247, 12.454], [3.37, 10.364, 7.697], [9.769, 9.6, 10.486], [4.518, 7.212, 8.594], [3.714, 2.834, 6.555], [3.976, 8.824, 18.514], [0.651, 5.505, 12.837], [0.959, 0.871, 13.258], [9.66, 4.786, 12.593], [3.496, 4.023, 13.273], [0.253, 0.323, 10.234], [4.013, 2.078, 11.429], [3.457, 1.497, 5.625], [0.278, 9.82, 22.487], [3.782, 2.046, 22.696], [10.358, 5.947, 18.358], [1.789, 9.532, 16.526], [7.2, 8.548, 18.948], [7.281, 0.574, 24.076], [5.531, 3.713, 20.659], [7.277, 9.819, 22.489], [7.611, 3.107, 18.869], [5.457, 8.61, 20.792], [1.925, 3.44, 20.938], [5.529, 6.98, 24.507], [7.468, 4.508, 20.354], [3.78, 0.572, 24.075], [9.33, 1.896, 19.199], [7.365, 10.044, 20.268], [8.897, 7.301, 19.068], [2.029, 8.411, 22.972], [9.03, 3.164, 22.992], [9.028, 4.538, 24.461], [2.031, 1.724, 24.511], [9.051, 7.127, 15.286], [5.53, 8.41, 22.972], [0.211, 9.913, 20.46], [1.833, 2.165, 18.071], [10.244, 4.325, 16.862], [5.601, 7.352, 18.718], [3.556, 4.545, 20.366], [3.991, 9.918, 20.36], [7.279, 5.83, 24.086], [3.779, 5.831, 24.086], [7.105, 5.988, 19.0], [9.029, 6.979, 24.507], [5.528, 9.785, 24.439], [5.374, 0.556, 17.182], [2.027, 4.538, 24.46], [5.53, 3.162, 22.992], [5.63, 0.674, 20.076], [9.057, 5.88, 20.597], [0.812, 1.118, 19.722], [0.279, 5.83, 24.085], [8.757, 7.913, 17.04], [3.777, 4.57, 22.507], [0.28, 0.574, 24.075], [9.001, 0.668, 20.814], [4.215, 8.954, 15.89], [2.097, 8.958, 20.715], [0.278, 4.572, 22.505], [5.529, 4.538, 24.46], [7.28, 4.572, 22.506], [1.883, 5.91, 20.31], [0.28, 2.049, 22.696], [9.032, 9.783, 24.44], [2.028, 6.98, 24.505], [5.571, 3.853, 16.604], [3.78, 7.294, 22.69], [0.278, 7.293, 22.688], [9.03, 8.409, 22.972], [5.349, 6.883, 16.739], [8.326, 0.302, 18.468], [2.031, 3.162, 22.992], [9.03, 1.722, 24.514], [7.279, 7.293, 22.689], [7.281, 2.048, 22.697], [1.54, 3.747, 16.436], [6.125, 4.653, 13.929], [0.272, 4.759, 20.378], [5.532, 1.723, 24.514], [2.03, 9.785, 24.44], [0.038, 1.428, 17.404], [9.007, 8.592, 20.794], [3.775, 9.819, 22.487], [9.13, 3.339, 20.867], [3.153, 0.585, 18.787], [5.947, 5.223, 15.569], [10.443, 8.606, 15.163], [6.228, 10.321, 12.378], [4.298, 6.112, 14.81], [10.491, 5.716, 15.437], [4.263, 6.23, 19.563], [4.922, 1.713, 13.807], [7.659, 5.694, 15.904], [3.499, 3.325, 18.746], [4.733, 5.585, 12.02], [0.237, 3.492, 18.76], [2.126, 5.224, 14.686], [6.044, 8.801, 10.906], [9.897, 9.911, 16.976], [3.765, 10.35, 17.064], [5.534, 2.404, 18.505], [2.194, 1.892, 13.447], [0.114, 8.716, 18.788], [1.591, 9.942, 13.732], [10.223, 1.183, 14.312], [2.003, 7.377, 18.746]]}, "structure_after_r2SCAN": {"cell_angstrom": [10.5, 10.5, 30.0], "elements": "Si O O O O Si O Si O O O O O O O O Si O O O O Si Si O Si Si Si Si O O O O O O O O O Si O O O Si Si O O O Si O Si Si Si Si O O Si O O O O O O O Si Si O O Si Si O Si O O O O O O O Hf O O O O O O Hf Hf Hf Hf Hf Hf Hf O O Hf Hf Hf Hf Hf Hf Hf Hf Hf Hf O O O O O Hf O O O Hf O O Hf O O O O O O O O O O O O O Hf O O Hf O O O O O Hf O O O O O O O W O O O O O O O O Y O Y Y Y W Y O O O O Y", "tags": "00000110011001011111111110001000100000011011111001110100100101001111111022111212111212111222212111111221221221112122111222122212221122221112211211111111111111111111111", "positions_angstrom": [[9.438, 1.567, 7.622], [3.667, 6.087, 7.781], [10.252, 8.343, 6.001], [7.912, 2.169, 7.775], [0.241, 3.894, 8.903], [6.401, 1.306, 13.015], [9.08, 3.035, 15.861], [0.986, 3.529, 7.53], [6.335, 0.138, 7.536], [8.162, 7.846, 10.975], [6.609, 2.388, 11.818], [3.45, 8.221, 9.305], [4.907, 9.695, 5.644], [0.297, 7.527, 11.095], [9.073, 8.654, 8.501], [2.925, 6.716, 12.02], [3.986, 7.386, 15.619], [5.256, 4.176, 10.427], [1.433, 5.505, 10.206], [2.607, 7.686, 14.526], [2.976, 6.637, 16.676], [7.863, 7.36, 12.52], [9.074, 2.321, 14.409], [3.059, 1.384, 16.212], [10.391, 5.108, 9.803], [6.342, 1.71, 7.892], [2.511, 9.424, 8.714], [1.383, 8.343, 6.205], [7.675, 1.577, 14.045], [2.467, 2.821, 7.652], [5.47, 8.047, 7.585], [5.261, 2.635, 7.075], [8.703, 6.015, 12.995], [9.355, 0.16, 6.841], [1.267, 4.969, 6.856], [10.402, 2.577, 6.766], [9.43, 6.233, 9.241], [3.481, 10.419, 6.056], [10.253, 1.352, 9.016], [1.788, 10.311, 9.822], [5.37, 6.886, 9.916], [2.72, 5.62, 6.535], [3.72, 2.439, 12.96], [9.582, 4.447, 11.052], [5.829, 1.699, 9.433], [8.22, 8.3, 13.758], [1.463, 6.464, 11.49], [7.583, 8.795, 6.256], [6.082, 9.27, 6.721], [5.433, 2.637, 10.704], [1.666, 8.967, 14.804], [9.551, 7.958, 9.962], [2.229, 6.995, 5.771], [0.474, 1.085, 11.664], [9.071, 9.065, 6.912], [2.196, 9.582, 5.486], [9.548, 3.516, 13.423], [1.453, 8.596, 7.811], [3.56, 4.339, 5.868], [6.256, 7.283, 12.407], [3.37, 10.364, 7.697], [9.821, 9.602, 10.477], [4.518, 7.212, 8.594], [3.714, 2.834, 6.555], [4.131, 8.888, 18.261], [0.767, 5.501, 12.747], [1.019, 0.933, 13.179], [9.756, 4.828, 12.569], [3.628, 4.041, 13.206], [0.275, 0.341, 10.217], [4.039, 2.06, 11.397], [3.457, 1.497, 5.625], [0.414, 9.911, 22.224], [3.918, 2.137, 22.432], [10.501, 6.015, 18.141], [1.955, 9.549, 16.325], [7.333, 8.618, 18.712], [7.417, 0.665, 23.813], [5.669, 3.786, 20.42], [7.412, 9.911, 22.226], [7.741, 3.182, 18.633], [5.588, 8.682, 20.54], [2.063, 3.524, 20.675], [5.664, 7.072, 24.244], [7.602, 4.582, 20.097], [3.916, 0.663, 23.811], [9.459, 1.959, 18.942], [7.493, 10.124, 20.005], [9.032, 7.383, 18.842], [2.165, 8.502, 22.708], [9.165, 3.255, 22.728], [9.163, 4.629, 24.197], [2.166, 1.815, 24.248], [9.182, 7.173, 15.094], [5.665, 8.502, 22.708], [0.361, 9.989, 20.194], [1.976, 2.225, 17.844], [10.35, 4.407, 16.67], [5.74, 7.422, 18.47], [3.7, 4.618, 20.099], [4.129, 9.987, 20.102], [7.414, 5.922, 23.823], [3.914, 5.922, 23.822], [7.244, 6.066, 18.765], [9.164, 7.071, 24.243], [5.663, 9.876, 24.175], [5.512, 0.604, 16.939], [2.163, 4.629, 24.197], [5.666, 3.254, 22.729], [5.758, 0.74, 19.824], [9.196, 5.957, 20.362], [0.962, 1.21, 19.53], [0.414, 5.921, 23.821], [8.886, 7.973, 16.83], [3.913, 4.662, 22.243], [0.416, 0.665, 23.811], [9.133, 0.742, 20.546], [4.385, 9.02, 15.634], [2.235, 9.024, 20.458], [0.414, 4.663, 22.242], [5.664, 4.63, 24.197], [7.415, 4.664, 22.242], [2.027, 5.983, 20.023], [0.415, 2.14, 22.433], [9.168, 9.874, 24.176], [2.164, 7.071, 24.242], [5.679, 3.916, 16.41], [3.915, 7.385, 22.426], [0.414, 7.385, 22.425], [9.165, 8.501, 22.708], [5.522, 6.954, 16.493], [8.421, 0.386, 18.202], [2.167, 3.254, 22.728], [9.166, 1.814, 24.25], [7.414, 7.385, 22.425], [7.417, 2.14, 22.434], [1.637, 3.789, 16.243], [6.308, 4.672, 13.757], [0.412, 4.839, 20.12], [5.668, 1.814, 24.25], [2.166, 9.876, 24.177], [0.213, 1.412, 17.222], [9.145, 8.678, 20.547], [3.91, 9.91, 22.223], [9.269, 3.418, 20.613], [3.282, 0.636, 18.535], [6.106, 5.274, 15.38], [10.601, 8.613, 14.952], [6.296, 10.341, 12.332], [4.489, 6.177, 14.564], [10.628, 5.768, 15.259], [4.412, 6.305, 19.319], [4.967, 1.706, 13.767], [7.823, 5.711, 15.759], [3.651, 3.384, 18.501], [4.832, 5.604, 11.921], [0.362, 3.548, 18.522], [2.276, 5.269, 14.551], [6.054, 8.837, 10.862], [9.978, 9.988, 16.699], [3.898, 10.406, 16.811], [5.677, 2.462, 18.252], [2.219, 1.989, 13.398], [0.241, 8.8, 18.531], [1.716, 10.013, 13.57], [10.278, 1.18, 14.259], [2.14, 7.464, 18.468]]}, "run_times": ["melt and quench of 2 cells with the learned potential PET-MAD, 64 runs (167 atoms): 2,083 to 6,681 s each on 4 vCPUs (AMD EPYC, Intel Xeon).", "r²SCAN relaxation, 128 runs (167 atoms): 107 to 625 s each on 16 vCPUs (AMD EPYC, Intel Xeon).", "HSE06 single point, 4 runs (167 atoms): 434 to 575 s each on 16 vCPUs (AMD EPYC)."]}